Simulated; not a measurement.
{"formula": "In2Cr3F8", "space_group": "P-1", "property": "Bader charges", "method": {"name": "r²SCAN+U+rVV10 (U = 1 eV on Cr), with Bader's analysis of the density", "program": "our DFT code", "known_error": "In our tests on over 100 crystals, our DFT code's and VASP's mean charges of an element differed by 0.01 e in the median, and by about 0.3 e at most, in perchlorates, where our DFT code's match a calculation with all the electrons."}, "notes": ["Sites are numbered by element in the order of the structure's list, and are given only where an element's atoms differ by 0.05 e or more.", "A Bader charge is not an oxidation state: in a salt it's usually smaller, and in an alloy it also counts how the atoms share the space.", "Our own script averages the atoms' charges, and gives any maximum of the density on a bond between two like atoms of a non-metal or metalloid to those atoms.", "The remaining notes are on the crystal's structure and ground state.", "In our tests on five chlorides and bromides, the gap in r²SCAN with a U was up to 1.5 eV too narrow. We have tested no fluoride, whose gap may be several eV too narrow.", "r²SCAN+U+rVV10 can choose the wrong magnetic order, or give one to a crystal that really has none."], "caution": "The crystal's structure or ground state is in some doubt; see the notes after the results.", "values": {"mean_charges_e": {"In": 0.88, "Cr": 1.54, "F": -0.8}, "charges_of_unlike_sites_e": {"Cr1": 1.6, "Cr2": 1.51}, "mean_basin_volumes_Å3": {"In": 31.4, "Cr": 11.1, "F": 14.9}}, "structure": {"cell": {"a": 5.44, "b": 5.856, "c": 7.681, "alpha": 66.29, "beta": 84.86, "gamma": 77.6}, "sites": [["In", "2i", 0.0996, 0.678, 0.5995], ["Cr", "1a", 0, 0, 0], ["Cr", "2i", 0.4672, 0.2513, 0.0614], ["F", "2i", 0.203, 0.8902, 0.8048], ["F", "2i", 0.1727, 0.3642, 0.9003], ["F", "2i", 0.3339, 0.8628, 0.1306], ["F", "2i", 0.2896, 0.3027, 0.2722]], "relaxed_in": "r²SCAN+U+rVV10 (U = 1 eV on Cr)", "starting_structure": "a calculated one from the Alexandria database"}, "ground_state": {"method": "r²SCAN+U+rVV10", "program": "our DFT code", "energy_above_hull_meV_per_atom": 148, "magnetic_order": "antiferromagnetic"}, "notes_on_the_results": {"notes": ["The remaining notes are on the crystal's structure and ground state.", "The crystal's relaxation moved far from the starting structure.", "The lowest calculated mixture of competing phases rests on the fitted energy of Cr, with which that metal's compounds are usually off by 0.1 eV for each of its atoms, and seldom by over 0.3. Alloys and other metal-rich compounds of Cr are left out in r²SCAN+U+rVV10, and one of them might lower the mixture."]}, "run_times": {"this_property": ["Our DFT code, r²SCAN+U+rVV10 single point with Bader charges (26 atoms, 96 k-points, spin-polarised): 74 s on 16 vCPUs (AMD EPYC)."]}}